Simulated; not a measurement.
{"formula": "YWN3", "space_group": "Ama2", "property": "relaxed structure and formation energy", "method": {"name": "r²SCAN", "program": "our DFT code", "known_error": "On compounds other than oxides and halides in our tests, it missed measured formation enthalpies by 0.06 eV per atom and volumes by 1.6% on average. Its competing phases and elements may have used any of our builds. Put on one zero, their energies agreed within 0.13 meV per atom in nine of ten, but about one magnetic run in fifty ended in another state."}, "notes": ["A learned potential took the relaxation's first steps, and DFT finished it. No distortion of lower symmetry was looked for, except any that an order of spins or orbitals brings, so the crystal may be unstable against one.", "The values with spin–orbit coupling rest on a further run, with no atom moved. All the others leave it out. In our tests on six compounds, our DFT code and VASP differed by 0.01 eV per atom on average in the coupling's effect on the formation energy.", "The hull is built from a list of measured and predicted phases of these elements, in the same method. Most of those were relaxed by a learned potential and then loosely by DFT, which in a few left the potential's cell as it was.", "In our tests the cohesive energies of 22 transition metals missed by 0.4 eV per atom on average, and a compound carries its elements' errors in proportion.", "A label such as N1 counts that element's sites, in the structure's order.", "The formation energy is relative to hcp Y (ferromagnetic in r²SCAN, unlike the real metal; the moments lower that metal by about 40 meV per Y atom), bcc W and N₂ molecules.", "The gap in r²SCAN is typically 20 to 30% too narrow, by our tests."], "structure": {"cell": {"a": 3.746, "b": 14.556, "c": 5.427}, "sites": [["Y", "4b", 0.25, 0.1704, 0], ["W", "4b", 0.25, 0.4117, 0.0486], ["N", "4b", 0.25, 0.0553, 0.6384], ["N", "4b", 0.25, 0.3033, 0.2284], ["N", "4b", 0.25, 0.3827, 0.7273]], "relaxed_in": "r²SCAN", "before_relaxation": {"source": "a calculated one from the Materials Project", "space_group": "Ama2", "cell": {"a": 3.764, "b": 14.712, "c": 5.472}, "sites": [["Y", "4b", 0.25, 0.1707, 0], ["W", "4b", 0.25, 0.4115, 0.0481], ["N", "4b", 0.25, 0.0549, 0.6389], ["N", "4b", 0.25, 0.303, 0.2276], ["N", "4b", 0.25, 0.3824, 0.7257]]}}, "values": {"formation_energy_eV_per_atom": -1.188, "energy_above_hull_meV_per_atom": 35, "cohesive_energy_eV_per_atom": 6.48, "band_gap_eV": 1.77, "gap_is_direct": false, "least_direct_gap_eV": 2.02, "density_g_per_cm3": 7.07, "volume_Å3_per_atom": 14.79, "magnetic_order": "none", "formation_energy_with_spin_orbit_eV_per_atom": -1.177, "band_gap_with_spin_orbit_eV": 1.77, "least_direct_gap_with_spin_orbit_eV": 2.02, "dimensions_of_bonding": 3, "is_polar": true, "nearest_neighbours_Å": {"W–N": 1.79, "Y–N": 2.3}, "neighbours": {"Y": "6 N at 2.30 to 2.58 Å and 3 W (2 at 3.31 and 1 at 3.52 Å) [1 more N at 3.43 Å]", "W": "5 N at 1.79 to 2.15 Å, 2 W at 3.18 Å and 3 Y (2 at 3.31 and 1 at 3.52 Å) [distorted WN₅ square pyramid]", "N1": "3 W (2 at 1.99 and 1 at 2.15 Å) and 1 Y at 2.58 Å", "N2": "1 W at 1.85 Å and 3 Y (1 at 2.30 and 2 at 2.41 Å)", "N3": "1 W at 1.79 Å and 2 Y at 2.37 Å"}, "shortest_distances_of_other_pairs_Å": {"Y–Y": 3.75}, "lowest_mixture_of_other_formulas": [{"formula": "W2N3", "space_group": "Cm", "share_of_atoms": 0.5, "formation_energy_eV_per_atom": -0.562, "structure_is_from": "the Materials Project"}, {"formula": "YN", "space_group": "Fm-3m", "share_of_atoms": 0.4, "formation_energy_eV_per_atom": -1.959, "structure_is_from": "the Materials Project"}, {"formula": "N2", "space_group": "Pa-3", "share_of_atoms": 0.1, "formation_energy_eV_per_atom": -0.016, "structure_is_from": "the Materials Project"}], "energy_above_that_mixture_meV_per_atom": -122}, "notes_on_the_results": {"notes": ["Through its 6 N, Y shares edges with 2 Y and 2 W, and corners with 4 Y (Y–N–Y 118°) and 4 W. Through its 5 N, W shares edges with 2 Y and 2 W, and corners with 4 Y and 2 W (W–N–W 140°).", "The crystal lies 35 meV per atom above another structure of this formula, one from our own calculations in space group Pnma. That structure has a formation energy of −1.223 eV per atom and 14.8 Å³ per atom, and is listed with 20 atoms in its primitive cell. On its own mesh of k-points, that structure's gap is 2.4 eV in r²SCAN.", "No moments survive from a start with parallel spins.", "The band gap is indirect, from a point near k = (0.31, 0.07, 0.02) to the zone-boundary point k = (0, 1, 0). The least direct gap lies at the zone-boundary point k = (0, 1, 0). Here k is in the reciprocal axes of the conventional cell."]}, "run_times": {"relaxation_and_ground_state": ["The learned potential PET-MAD, first guess at the structure, which DFT may not use (10 atoms): 10 s on 4 vCPUs (Intel Xeon).", "Our DFT code, r²SCAN single point, 3 runs (10 atoms): from 10 s (48 k-points) to 14 s (280 k-points) on 4 vCPUs (AMD EPYC), summing to 36 s.", "Our DFT code, r²SCAN relaxation (10 atoms, 80 k-points, 7 steps): 17 s on 4 vCPUs (AMD EPYC).", "Our DFT code, r²SCAN single point with band energies, 3 runs (10 atoms, 80 k-points): from 10 s (bands at 15 k-points) to 16 s (bands at 80 k-points) on 4 vCPUs (AMD EPYC), summing to 38 s.", "Our DFT code, r²SCAN+SOC single point with band energies (10 atoms, 48 k-points, bands at 12 k-points): 23 s on 4 vCPUs (AMD EPYC).", "Together these used 8.3 vCPU-minutes."]}}